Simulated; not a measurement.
{"formula": "MnGeF4", "space_group": "C2/c", "property": "band gap", "method": {"name": "HSE06, without phonons or spin–orbit coupling", "program": "dft"}, "notes": ["Whether the gap is direct is judged in the zone of the magnetic cell, which is twice as large as the crystal's primitive cell and folds its bands.", "Excitations within a partly filled d shell can absorb light far below this gap.", "The remaining notes are on the crystal's structure and ground state.", "r²SCAN+U can choose the wrong magnetic order, or give one to a crystal that really has none."], "structure": {"cell": {"a": 7.267, "b": 11.093, "c": 5.315, "beta": 130.01}, "sites": [["Mn", "4e", 0, 0.0844, 0.25], ["Ge", "4e", 0, 0.6517, 0.25], ["F", "8f", 0.1376, 0.2183, 0.1112], ["F", "8f", 0.2285, 0.0334, 0.7425]], "relaxed_in": "r²SCAN+U (U = 1.7 eV on Mn)", "starting_structure": "a calculated one from the Alexandria database"}, "values": {"band_gap_eV": 4.33, "gap_type": "indirect", "least_direct_gap_eV": 4.57, "sizes_of_the_largest_moments_within_atomic_spheres_μB": {"Mn": 4.24}}, "ground_state": {"method": "r²SCAN+U", "program": "dft", "energy_above_hull_meV_per_atom": 160, "band_gap_eV": 3.23, "magnetic_order": "antiferromagnetic"}, "notes_on_the_results": {"on_the_method": {"known_error": "We have no test on such salts of divalent manganese, and in our tests on ten ionic halides without moments, to which it gave 4 to 6 eV, HSE06 was 1.1 to 2.6 eV narrower than the measured band gap."}}, "run_times": {"this_property": ["HSE06 single point with band energies (24 atoms, 16 k-points, bands at 5 k-points, spin-polarised): 44 s on 16 vCPUs (AMD EPYC)."]}}